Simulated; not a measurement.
{"formula": "C7H6CuIN4", "space_group": "P-1", "property": "spin–orbit splittings at the band edges", "method": {"name": "r²SCAN with spin–orbit coupling", "program": "dft", "known_error": "In our tests on 11 semiconductors with no atom heavier than tellurium, r²SCAN's split-off energies were typically 5% under the measured ones (in Carrier and Wei, arXiv:cond-mat/0403409), while its gaps are usually too narrow, and its spin splittings have had only one test against measurement (Sakano et al., arXiv:1205.3005)."}, "notes": ["The bands, and so the gap, were made self-consistent with spin–orbit coupling, with no atom moved.", "The crystal has an inversion, which with time reversal keeps every level twofold, so no band's spins are split.", "Coordinates of k are in the reciprocal axes of the conventional cell.", "The remaining notes are on the crystal's structure and ground state.", "r²SCAN binds monovalent Cu in halides too weakly against divalent Cu and the metal, by 0.3 to 0.5 eV for each Cu atom in our tests against measurement. So it makes the real CuCl, CuBr and CuI unstable, and halides with less Cu too stable.", "r²SCAN+rVV10 puts Cu's and Ag's filled d levels too high, so such a compound's gap is typically 0.6 to 1.1 eV too narrow, and can close."], "values": {"r²SCAN_gap_without_the_coupling_eV": 1.44, "r²SCAN_gap_with_the_coupling_eV": 1.41, "valence_top_at": "near k = (0.04, 0.04, −0.42)", "conduction_bottom_at": "Γ", "valence_spin_splitting_meV": 0, "valence_spin_splitting_coefficient_α_eV_Å": 0, "conduction_spin_splitting_meV": 0, "conduction_spin_splitting_coefficient_α_eV_Å": 0}, "structure": {"cell": {"a": 7.737, "b": 8.047, "c": 8.668, "alpha": 104.62, "beta": 98.26, "gamma": 118.34}, "sites": [["Cu", "2i", 0.1412, 0.1001, 0.4326], ["C", "2i", 0.0039, 0.6531, 0.8909], ["C", "2i", 0.1032, 0.1735, 0.9139], ["C", "2i", 0.1483, 0.3159, 0.068], ["C", "2i", 0.199, 0.7692, 1.0082], ["C", "2i", 0.2338, 0.9081, 0.1593], ["C", "2i", 0.3559, 0.5071, 0.7046], ["C", "2i", 0.4393, 0.5948, 0.3208], ["N", "2i", 0.0852, 0.9366, 0.1987], ["N", "2i", 0.3489, 0.4252, 0.1825], ["N", "2i", 0.3725, 0.358, 0.6052], ["N", "2i", 0.48, 0.3592, 0.165], ["H", "2i", 0.0284, 0.4556, 0.2295], ["H", "2i", 0.2193, 0.1458, 0.8803], ["H", "2i", 0.2199, 0.5147, 0.6769], ["H", "2i", 0.3255, 0.7551, 0.9824], ["H", "2i", 0.3846, 1.0004, 0.2529], ["H", "2i", 0.3688, 0.6789, 0.3625], ["I", "2i", 0.1774, 0.846, 0.5715]], "relaxed_in": "r²SCAN+rVV10", "starting_structure": "a measured one from the Crystallography Open Database"}, "ground_state": {"method": "r²SCAN+rVV10", "program": "dft", "energy_above_hull_meV_per_atom": 237, "magnetic_order": "none"}, "notes_on_the_results": {"notes": ["Without the coupling, neither edge is a threefold level that lies clear of the other bands, so no split-off energy is given.", "The remaining notes are on the crystal's structure and ground state.", "Its volume ends 7% smaller than in the measured structure from which it began. The calculation leaves out thermal and zero-point expansion."]}, "run_times": {"this_property": ["r²SCAN single point, 2 runs (38 atoms): 4 s (3×3×3 k-mesh) and 17 s (100 k-points) on 16 vCPUs (AMD EPYC).", "r²SCAN single point with band energies, 2 runs (38 atoms, 3×3×3 k-mesh): 11 s (bands at 30 k-points) and 24 s (bands at 124 k-points) on 16 vCPUs (AMD EPYC).", "r²SCAN+SOC single point with band energies (38 atoms, 3×3×3 k-mesh, with a search for the band edges over many further k-points): 23 s on 16 vCPUs (AMD EPYC).", "Together these used 21 vCPU-minutes."]}}